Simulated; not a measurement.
{"series": "About 7.5 foreign atoms per nm² between two crystals of Cu(001)", "what_changes": "their element", "about": "These values are gathered from the members' own records, and the series may have further members that aren't given here. A pair of members is compared in the methods that have both. The methods disagree on it if two put it in opposite orders, each by more than any stated margin, and it's otherwise too close to tell if one is within that margin. Signs are counted likewise. A percentage is null where the mean size is within the margin. Agreement between methods doesn't show that they're right.", "quantities": [{"quantity": "the specific resistance at 300 K, in fΩ m²", "methods_and_checks": ["Landauer transmission at zero bias between perfect leads, by plane-wave DFT, with every method on one structure. The value is 1/G − (1/G₁ + 1/G₂)/2, where G₁ and G₂ are the ballistic conductances of the two leads alone. A join with foreign atoms is in the lowest form that was found with the conductors' faces free to rearrange, and not as a process would leave it. Leads of one conductor are aligned or twinned, so their clean join has no ordinary grain boundary and little or no resistance, whereas two conductors' has its own. Its values can differ twofold between nearly tied forms, or between repeats. This method missed its lab check. On sharp joins of 27 pairs of elemental metals, the main method differed from the resistances measured in cold, mostly sputtered multilayers by a factor of 1.8 on average, with 16 too high, and several off by over threefold. A magnet counted by a quarter of the sum of its two spins' resistances. Without the 4 pairs that mix most in those samples the mean factor was 1.6. Where two pairs' measurements differ by over 75%, it ordered them rightly 83% of the time. Through a layer of h-BN it was many orders of magnitude under the one measurement, whose transferred sheet may not have been in clean contact. We found no usable measurement for a conducting liner, a residue or a compound's join."], "members": [{"member": "C", "note": "It has 7.0 per nm². From the bottom up, the repeat's layers of atoms around the C are 9 Cu / 9 Cu / 7 Cu + 4 C / 9 Cu / 9 Cu, with 1.8, 1.8, 1.8 and 1.8 Å between their mean heights. Those foreign atoms have 3 bonds to each other. The plane there that the fewest bonds between the leads' atoms cross has 77% as many as in the lower crystal, counting a bond as fading from 2.6 to 2.91 Å. Other forms, in r²SCAN: 0.58 (0.04 J/m² higher) and 0.499 (0.07 J/m² higher).", "r²SCAN": 0.497, "PBEsol": 0.491, "LAK": 0.506}, {"member": "Cl", "note": "It has 7.0 per nm². From the bottom up, the repeat's layers of atoms around the Cl are 9 Cu / 9 Cu / 4 Cl / 9 Cu / 9 Cu, with 1.8, 2.1, 2.1 and 1.8 Å between their mean heights. One plane there is crossed by no bond of under 2.91 Å between the leads' atoms. Other forms, in r²SCAN: 3.58 (0.01 J/m² higher) and 3.34 (0.01 J/m² higher).", "r²SCAN": 3.34, "PBEsol": 2.6, "LAK": 3.88}, {"member": "F", "note": "It has 7.0 per nm². From the bottom up, the repeat's layers of atoms around the F are 9 Cu / 9 Cu / 5 Cu + 4 F / 9 Cu / 9 Cu, with 1.8, 1.8, 1.8 and 1.8 Å between their mean heights. The plane there that the fewest bonds between the leads' atoms cross has 56% as many as in the lower crystal, counting a bond as fading from 2.6 to 2.91 Å. Other forms, in r²SCAN: 0.776 (0.01 J/m² higher) and 0.648 (0.03 J/m² higher).", "r²SCAN": 0.671, "PBEsol": 0.62, "LAK": 0.698}, {"member": "N", "note": "It has 7.0 per nm². From the bottom up, the repeat's layers of atoms around the N are 9 Cu / 9 Cu / 2 N / 2 N / 9 Cu / 9 Cu, with 1.8, 0.8, 0.8, 0.8 and 1.8 Å between their mean heights. The plane there that the fewest bonds between the leads' atoms cross has 39% as many as in the lower crystal, counting a bond as fading from 2.6 to 2.91 Å. Other forms, in r²SCAN: 1.18 (0.03 J/m² higher) and 1.24 (0.04 J/m² higher).", "r²SCAN": 1.15, "PBEsol": 1.08, "LAK": 1.21}, {"member": "O", "note": "It has 7.0 per nm². From the bottom up, the repeat's layers of atoms around the O are 9 Cu / 9 Cu + 2 O (over 0.8 Å) / 2 O / 9 Cu / 9 Cu, with 2.0, 1.3, 0.9 and 1.8 Å between their mean heights. The plane there that the fewest bonds between the leads' atoms cross has 43% as many as in the lower crystal, counting a bond as fading from 2.6 to 2.91 Å. Other forms, in r²SCAN: 0.975 (0.02 J/m² higher) and 1.04 (0.04 J/m² higher).", "r²SCAN": 0.881, "PBEsol": 0.833, "LAK": 0.904}], "agreement": {"margin": 0.02, "all methods": {"on_each_member's_sign": {"agree": 5, "disagree": 0}, "on_each_pair's_order": {"agree": 10, "disagree": 0}}, "PBEsol against r²SCAN": {"on_each_member's_sign": {"agree": 5, "disagree": 0}, "on_each_pair's_order": {"agree": 10, "disagree": 0}, "mean_difference": -0.183, "mean_absolute_difference_as_percent_of_the_mean_size": 14.0, "mean_absolute_difference_in_changes_between_members_as_percent_of_their_mean_size": 24.2}, "LAK against r²SCAN": {"on_each_member's_sign": {"agree": 5, "disagree": 0}, "on_each_pair's_order": {"agree": 10, "disagree": 0}, "mean_difference": 0.132, "mean_absolute_difference_as_percent_of_the_mean_size": 10.1, "mean_absolute_difference_in_changes_between_members_as_percent_of_their_mean_size": 17.8}}}, {"quantity": "the least work of separation that was found, with the foreign atoms free to take either face, in J/m²", "methods_and_checks": ["Plane-wave DFT, at 0 K, with the other methods as single points. A join with foreign atoms is in the lowest form that was found with the conductors' faces free to rearrange, and not as a process would leave it. Leads of one conductor are aligned or twinned, so their clean join has no ordinary grain boundary and little or no resistance, whereas two conductors' has its own. Its values can differ twofold between nearly tied forms, or between repeats. The work of separation is the least that was found for a cut at the join, with the foreign atoms free to take any place on either face, so a fast crack may need more. The leads' atoms only relax after each such move, though that can rebuild a face. None comes from or goes to the bulk on parting, so the faces keep any vacancies of the join. Works of adhesion missed our lab check, on 12 similar pairs, nearly all with Cu. Clean cells at 0 K differed from the measurements, most of which were made hot, by 99% of their size on average (10 too high)."], "members": [{"member": "C", "note": "It has 7.0 per nm². From the bottom up, the repeat's layers of atoms around the C are 9 Cu / 9 Cu / 7 Cu + 4 C / 9 Cu / 9 Cu, with 1.8, 1.8, 1.8 and 1.8 Å between their mean heights. Those foreign atoms have 3 bonds to each other. The plane there that the fewest bonds between the leads' atoms cross has 77% as many as in the lower crystal, counting a bond as fading from 2.6 to 2.91 Å.", "r²SCAN": 2.55, "PBEsol": 2.89, "RPBE": 1.59}, {"member": "Cl", "note": "It has 7.0 per nm². From the bottom up, the repeat's layers of atoms around the Cl are 9 Cu / 9 Cu / 4 Cl / 9 Cu / 9 Cu, with 1.8, 2.1, 2.1 and 1.8 Å between their mean heights. One plane there is crossed by no bond of under 2.91 Å between the leads' atoms. A small or negative work, as in RPBE, is unsure, since these methods have no long-range dispersion and only r²SCAN relaxed the gap.", "r²SCAN": 0.45, "PBEsol": 0.43, "RPBE": 0.08}, {"member": "F", "note": "It has 7.0 per nm². From the bottom up, the repeat's layers of atoms around the F are 9 Cu / 9 Cu / 5 Cu + 4 F / 9 Cu / 9 Cu, with 1.8, 1.8, 1.8 and 1.8 Å between their mean heights. The plane there that the fewest bonds between the leads' atoms cross has 56% as many as in the lower crystal, counting a bond as fading from 2.6 to 2.91 Å.", "r²SCAN": 1.73, "PBEsol": 1.75, "RPBE": 0.83}, {"member": "N", "note": "It has 7.0 per nm². From the bottom up, the repeat's layers of atoms around the N are 9 Cu / 9 Cu / 2 N / 2 N / 9 Cu / 9 Cu, with 1.8, 0.8, 0.8, 0.8 and 1.8 Å between their mean heights. The plane there that the fewest bonds between the leads' atoms cross has 39% as many as in the lower crystal, counting a bond as fading from 2.6 to 2.91 Å.", "r²SCAN": 1.86, "PBEsol": 1.94, "RPBE": 1.07}, {"member": "O", "note": "It has 7.0 per nm². From the bottom up, the repeat's layers of atoms around the O are 9 Cu / 9 Cu + 2 O (over 0.8 Å) / 2 O / 9 Cu / 9 Cu, with 2.0, 1.3, 0.9 and 1.8 Å between their mean heights. The plane there that the fewest bonds between the leads' atoms cross has 43% as many as in the lower crystal, counting a bond as fading from 2.6 to 2.91 Å. On parting, 3 Cu of the leads moved by over 1 Å (up to 1.4), and the work includes whatever that rebuilding gains.", "r²SCAN": 1.55, "PBEsol": 1.6, "RPBE": 0.78}], "agreement": {"margin": 0.05, "all methods": {"on_each_member's_sign": {"agree": 5, "disagree": 0}, "on_each_pair's_order": {"agree": 9, "disagree": 0, "too_close_to_tell": 1}}, "PBEsol against r²SCAN": {"on_each_member's_sign": {"agree": 5, "disagree": 0}, "on_each_pair's_order": {"agree": 10, "disagree": 0}, "mean_difference": 0.094, "mean_absolute_difference_as_percent_of_the_mean_size": 6.3, "mean_absolute_difference_in_changes_between_members_as_percent_of_their_mean_size": 17.3}, "RPBE against r²SCAN": {"on_each_member's_sign": {"agree": 5, "disagree": 0}, "on_each_pair's_order": {"agree": 9, "disagree": 0, "too_close_to_tell": 1}, "mean_difference": -0.758, "mean_absolute_difference_as_percent_of_the_mean_size": 46.6, "mean_absolute_difference_in_changes_between_members_as_percent_of_their_mean_size": 29.0}}}]}